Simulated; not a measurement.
{"property": "cleavage", "host": "NiAl", "host_structure": "B2", "plane": "(1 0 0)", "series": ["The cleavage of B2 NiAl", "The cleavage of B2 crystals on (1 0 0)"], "definition": "The work of separation is the energy to part the crystal at a cut, per unit area, and so is the sum of the two new faces' energies. The rigid one moves the two sides apart with no atom relaxed, and the traction is its slope with the opening. The cut is the one with the lowest relaxed work that was found in the plane's own cell, and the lowest work also counts any wider cell that was searched. Griffith's toughness is the stress intensity at which a sharp mode-I crack on this plane releases the lowest work, by anisotropic elasticity in plane strain. It is given as a range over the directions of the crack's front. It leaves out lattice trapping and plastic flow, so a ductile metal's real toughness is far higher. The z axis is the plane's normal, so a slab's upper face is (1 0 0).", "method": "r²SCAN in VASP 6.6.1 (a patched build), on 12 atoms that are 17.2 Å thick, in a cell of 2.86 × 2.86 Å, with about 12.5 Å of vacuum once they're apart. The learned potential PET-MAD ranked 1 cut of the plane's own cell, and searched the lowest for other forms, in 58 relaxations from shakes and bursts of heat. It searched 2 doubled cells and the 2×2 one likewise, for reconstructions and stepped cuts, in 1338 more. r²SCAN then relaxed the starts that are listed, and every value and structure here is DFT's. No atom was added or removed, and a reconstruction of a longer period would be missed. Proposed forms in which a layer peels off were left out, since in a metastable crystal they begin another phase. So were clean faces on which the search's heat or hard shakes had put an atom on another element's site, or sunk one metal below another, which takes diffusion. The slab's middle, with 4 of its atoms, was held as in the crystal. The rest was relaxed on 98 k-points, and the energy is on 288 k-points, with Methfessel–Paxton smearing of 0.2 eV and, where its faces differ, a dipole correction. A relaxation had that only if the slab has a gap and its two vacuum levels differ by over 1 eV. The closed cell has the same points in the plane, and its cut was opened by lengthening its third vector, with fewer points along that as it opens, which can move the curve's tail by up to 3% of the work. All values are from plane waves to 600 eV and the PAW datasets Ni_sv_GW and Al. Stresses were corrected for the basis's Pulay stress. Moments, parallel on each face, were tried on any d elements among the atoms that lose bonds. A magnetic state is given if it's over 4 meV lower, so where moments are just setting in, a traction can be too high by a few per cent of the peak. PBEsol, RPBE and r²SCAN+rVV10 repeated the key energies, and the traction at r²SCAN's peak, as single points on its structures, strained to their own lattices, but for r²SCAN+rVV10, which is on r²SCAN's. The other functionals had the starting moments of r²SCAN's magnetic states, and tried no others. Bader's charges are from critic2. Neighbours are listed out to 3.02 Å, or to 1.22 times the nearest one's distance if that is more, and gaps are those on the k-mesh. There is no spin–orbit coupling, zero-point motion or temperature.", "known_errors": "The main method missed its check against published measurements, most of them taken from abstracts or at second hand: Griffith's toughness was off by 64% (1.3 MPa√m) at the median of 12 measured planes of metallic crystals, and too low in 9, as plastic flow adds to the real one, and the order was right in 60% of the pairs whose measurements differ by over 30%. The plane of lowest toughness was one that is seen to cleave most readily in 36 of 47 crystals. In a sample of planes, a finer k-mesh or a thicker slab moved the work by under 1%, but by 3% where a face reconstructs deeply. Single points in a second code, our DFT code, on the same structures gave most works within 2%, and all within about 4%. With dispersion a slab still attracts its images: twice the vacuum raised such functionals' works by up to 0.013 J/m², which is 3% of a layered crystal's. A harder search of the wider cells was then added wherever a wider form competes, except in metallic elements, but such a plane may have a still lower one. The traction is that of the cut of the lowest rigid work, and on the learned potential another cut's peak is over 10% lower in 4% of planes.", "doubts": ["Some of these results are doubtful; see the notes after them."], "rigid_work_of_separation_J_per_m2": {"r2SCAN": 5.36, "PBEsol": 5.41, "RPBE": 4.42, "r2SCAN+rVV10": 5.85}, "relaxed_work_of_separation_J_per_m2": {"r2SCAN": 5.22, "PBEsol": 5.23, "RPBE": 4.26, "r2SCAN+rVV10": 5.71}, "relaxed_work_of_separation_in_a_wider_cell_J_per_m2": {"r2SCAN": 5.04, "PBEsol": 5.12, "RPBE": 4.15, "r2SCAN+rVV10": 5.55}, "agreement_on_the_lowest_work": "The methods span 1.4 J/m², or 28% of their mean size.", "peak_traction_GPa": {"r2SCAN": 29.8, "PBEsol": 28.6, "RPBE": 24.2, "r2SCAN+rVV10": 30.8}, "agreement_on_the_traction": "The methods span 6.6 GPa, or 23% of their mean size.", "opening_at_the_peak_r2SCAN_ang": 0.8, "Griffith_toughness_r2SCAN_MPa_sqrt_m": [1.03, 1.08], "stiffness_along_the_normal_r2SCAN_GPa": 234, "cut": {"bonds_broken_in_the_cell": "4 Ni–Al of 2.48 Å, 1 Al–Al of 2.86 Å, 1 Ni–Ni of 2.86 Å", "outermost_atoms": "1 Ni on the upper face and 1 Al on the lower", "gap_between_its_atomic_planes_ang": 1.43, "bonds_broken_per_nm2": 73.3, "rigid_work_per_broken_bond_r2SCAN_eV": 0.46}, "perfect_crystal_r2SCAN": {"space_group": "Pm-3m (221)", "conventional_cell_to_which_the_indices_refer": {"a_ang": 2.86}, "atoms": [{"element": "Al", "neighbours_ang": "8 Ni at 2.477, 6 Al at 2.860", "bader_charge_e": 1.86}, {"element": "Ni", "neighbours_ang": "8 Al at 2.477, 6 Ni at 2.860", "bader_charge_e": -1.86}]}, "rigid_opening_r2SCAN": {"columns": ["opening_ang", "energy_J_per_m2", "traction_GPa", "largest_moment_muB"], "rows": ["0 | 0.0 | 0.07 | –", "0.15 | 0.107 | 13.6 | –", "0.3 | 0.381 | 21.9 | –", "0.45 | 0.752 | 26.8 | –", "0.6 | 1.196 | 29.1 | –", "0.75 | 1.638 | 29.5 | –", "0.8 | 1.783 | 29.8 | –", "1.05 | 2.494 | 27.0 | –", "1.4 | 3.346 | 21.6 | –", "1.9 | 4.226 | 14.3 | –", "2.6 | 4.906 | 6.3 | 0.39", "3.6 | 5.249 | 1.77 | 0.45", "apart | 5.359 | – | 0.46"]}, "starts_on_the_coarser_mesh_r2SCAN": [{"start": "the rigid cut", "work_J_per_m2": 5.22, "ended": "as the one given"}, {"start": "a shake of the best", "work_J_per_m2": 5.22}, {"start": "the potential's lowest", "cells": 2, "cut": "another, which is stepped", "work_J_per_m2": 5.04, "ended": "as the one given"}, {"start": "the potential's lowest", "cells": 4, "cut": "another, which is stepped", "work_J_per_m2": 5.14}], "relaxed_slab_r2SCAN": {"work_function_eV": {"upper_face": 4.66, "lower_face": 3.91}, "outermost_atoms_of_the_upper_face": [{"element": "Ni", "depth_ang": 0.0, "moved_outwards_ang": -0.1, "moved_sideways_ang": 0.0, "neighbours_ang": "4 Al at 2.395, 1 Ni at 2.793, 4 Ni at 2.860", "bader_charge_e": -1.12}, {"element": "Al", "depth_ang": 1.28, "moved_outwards_ang": 0.05, "moved_sideways_ang": 0.0, "neighbours_ang": "4 Ni at 2.395, 4 Ni at 2.524, 4 Al at 2.860, 1 Al at 2.904", "bader_charge_e": 1.87}], "outermost_atoms_of_the_lower_face": [{"element": "Al", "depth_ang": 0.0, "moved_outwards_ang": -0.06, "moved_sideways_ang": 0.0, "neighbours_ang": "4 Ni at 2.412, 1 Al at 2.804, 4 Al at 2.860", "bader_charge_e": 1.27}, {"element": "Ni", "depth_ang": 1.31, "moved_outwards_ang": 0.06, "moved_sideways_ang": 0.0, "neighbours_ang": "4 Al at 2.412, 4 Al at 2.512, 4 Ni at 2.860, 1 Ni at 2.930", "bader_charge_e": -2.16}], "structure": {"cell_ang": [[2.86, 0.0, 0.0], [0.0, 2.86, 0.0], [0.0, 0.0, 28.2]], "atoms_ang": ["Al -1.430 -1.430 6.309", "Ni 0.000 0.000 7.622", "Al -1.430 -1.430 9.112", "Ni 0.000 0.000 10.552", "Al -1.430 -1.430 11.971", "Ni 0.000 0.000 13.401", "Al -1.430 -1.430 14.831", "Ni 0.000 0.000 16.262", "Al -1.430 -1.430 17.696", "Ni 0.000 0.000 19.090", "Al -1.430 -1.430 20.600", "Ni 0.000 0.000 21.883"]}}, "slab_in_the_wider_cell_r2SCAN": {"cell": "2.86 × 5.72 Å", "sort": "a stepped cut, which shares the atoms otherwise between the sides", "work_function_eV": 4.13, "outermost_atoms_of_either_face": [{"element": "Al", "depth_ang": 0.0, "neighbours_ang": "4 Ni at 2.411, 1 Al at 2.744, 2 Al at 2.860", "bader_charge_e": 1.14}, {"element": "Ni", "depth_ang": 1.32, "neighbours_ang": "2 Al at 2.411, 2 Al at 2.449, 2 Al at 2.473, 4 Ni at 2.857, 1 Ni at 2.870", "bader_charge_e": -1.53}], "structure": {"cell_ang": [[2.86, 0.0, 0.0], [0.0, 5.721, 0.0], [0.0, 0.0, 29.7]], "atoms_ang": ["Al -1.430 -1.430 6.369", "Al -1.430 1.430 9.062", "Ni 0.000 -0.004 7.686", "Ni 0.000 2.865 7.686", "Al -1.430 -1.430 9.113", "Al -1.430 1.430 11.968", "Ni 0.000 0.009 10.541", "Ni 0.000 2.851 10.541", "Al -1.430 -1.430 11.965", "Al -1.430 1.430 14.831", "Ni 0.000 0.000 13.401", "Ni 0.000 2.861 13.401", "Al -1.430 -1.430 14.831", "Al -1.430 1.430 17.698", "Ni 0.000 0.000 16.261", "Ni 0.000 2.861 16.261", "Al -1.430 -1.430 17.695", "Al -1.430 1.430 20.550", "Ni 0.000 -0.009 19.122", "Ni 0.000 2.870 19.122", "Al -1.430 -1.430 20.601", "Al -1.430 1.430 23.293", "Ni 0.000 0.005 21.977", "Ni 0.000 2.856 21.977"]}}, "notes_on_the_results": {"doubts": ["From either of two starts, a single point for PBEsol's value kept under half the moments of the state that it repeats, so it may be another magnetic state's.", "From either of two starts, a single point for RPBE's value kept under half the moments of the state that it repeats, so it may be another magnetic state's.", "r²SCAN gave the host's atoms at the faces moments of up to 0.46 μB, though the crystal isn't a magnet. It tends to overstate metals' magnetism."]}, "run_times": ["r²SCAN relaxation of the crystal, in VASP (2 atoms): 230 s on 16 vCPUs (AMD EPYC).", "a search of cuts and their faces on the learned potential PET-MAD (12 atoms): 108 s on 16 vCPUs (AMD EPYC).", "r²SCAN relaxation of a slab, in VASP (12 atoms): 771 s on 16 vCPUs (AMD EPYC).", "r²SCAN trial of moments, in VASP (12 atoms): 523 s on 16 vCPUs (AMD EPYC).", "r²SCAN relaxation of a slab, from a shake, in VASP (12 atoms): 1,432 s on 16 vCPUs (AMD EPYC).", "r²SCAN single point of the closed cell, in VASP (12 atoms): 304 s on 16 vCPUs (AMD EPYC).", "r²SCAN single point of a slab, in VASP, 2 runs (12 atoms): 589 to 1,076 s each on 16 vCPUs (AMD EPYC).", "r²SCAN single point of a partly opened cut, in VASP, 11 runs (12 atoms): 307 to 1,706 s each on 16 vCPUs (AMD EPYC, Intel Xeon).", "PBEsol relaxation of the crystal, in VASP (2 atoms): 21 s on 16 vCPUs (AMD EPYC).", "PBEsol single point of the closed cell, in VASP (12 atoms): 84 s on 16 vCPUs (Intel Xeon).", "PBEsol single point of a slab, in VASP, 3 runs (12 atoms): 254 to 947 s each on 16 vCPUs (AMD EPYC).", "PBEsol single point of a partly opened cut, in VASP (12 atoms): 129 s on 16 vCPUs (Intel Xeon).", "RPBE relaxation of the crystal, in VASP (2 atoms): 35 s on 16 vCPUs (AMD EPYC).", "RPBE single point of the closed cell, in VASP (12 atoms): 186 s on 16 vCPUs (AMD EPYC).", "RPBE single point of a slab, in VASP, 3 runs (12 atoms): 293 to 1,293 s each on 16 vCPUs (AMD EPYC, Intel Xeon).", "RPBE single point of a partly opened cut, in VASP (12 atoms): 235 s on 16 vCPUs (AMD EPYC).", "r²SCAN+rVV10 single point of the closed cell, in VASP (12 atoms): 301 s on 16 vCPUs (AMD EPYC).", "r²SCAN+rVV10 single point of a slab, in VASP, 2 runs (12 atoms): 612 to 1,322 s each on 16 vCPUs (AMD EPYC).", "r²SCAN+rVV10 single point of a partly opened cut, in VASP (12 atoms): 858 s on 16 vCPUs (Intel Xeon).", "a search of faces in a wider cell on the learned potential PET-MAD, 6 runs (24 to 48 atoms): 242 to 1,642 s each on 16 vCPUs (AMD EPYC).", "r²SCAN relaxation of a slab, in VASP, 4 runs (24 to 48 atoms): 532 to 1,781 s each on 32 vCPUs (AMD EPYC, Intel Xeon).", "r²SCAN trial of moments, in VASP (24 atoms): 1,333 s on 32 vCPUs (AMD EPYC).", "r²SCAN single point of a slab, in VASP, 2 runs (24 atoms): 916 to 1,047 s each on 32 vCPUs (AMD EPYC).", "PBEsol single point of a slab, in VASP, 2 runs (24 atoms): 622 to 748 s each on 32 vCPUs (AMD EPYC).", "RPBE single point of a slab, in VASP, 2 runs (24 atoms): 536 to 688 s each on 32 vCPUs (AMD EPYC).", "r²SCAN+rVV10 single point of a slab, in VASP, 2 runs (24 atoms): 1,094 to 1,662 s each on 32 vCPUs (AMD EPYC, Intel Xeon).", "r²SCAN phonons and stiffness of the unstrained crystal, in VASP (32 atoms): 2,996 s on 32 vCPUs (AMD EPYC)."]}